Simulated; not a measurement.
{"formula": "Rb3Na2UF9", "space_group": "P-3m1", "property": "effective masses", "method": {"name": "r²SCAN+U without spin–orbit coupling or phonons, as the bare bands' conductivity masses, averaged over each edge's carriers at 300 K", "program": "The DFT code and BoltzTraP2 26.3.1"}, "notes": ["A carrier's mass is the harmonic mean over directions.", "The distance to the next band is the least at one k-point, among the states within 0.1 eV of the edge.", "A density-of-states mass is that of one band with both spins which would hold as many carriers.", "The moments are held in their order, which a real crystal may have lost at 300 K. Another order, even of nearly the same energy, can halve or double a heavy mass.", "Values are capped at 50 mₑ. A heavier mass is only rough, and the interpolation's noise can make it far too light.", "These masses can depend strongly on the U, and with the same U two codes differed by a quarter in one of our tests. Real carriers in such a crystal may hop as small polarons, which are left out.", "In reality an actinide's 5f bands are much changed by spin–orbit coupling and by correlation, which are left out, so the figures for any edge that is made of them are only a rough guide.", "The remaining notes are on the crystal's structure and ground state.", "The ground state's moments on uranium are the spins alone, without the orbital moments that spin–orbit coupling brings. The real moments on uranium, and their order, may be quite different, or they may vanish.", "In our tests on UO₂, CeO₂ and CeF₃, the gap in r²SCAN+U was about 1 to 3 eV too narrow (against the measured gaps in Chen and Kaltsoyannis, J. Phys. Chem. C 126, 11426, 2022; Lukens et al., Chemical Science, 2023; and Itoh et al., Journal of Luminescence, 2009).", "With spin–orbit coupling a gap in r²SCAN+U is usually too narrow, so it needn't be nearer the real one than the gap without.", "r²SCAN+U can choose the wrong magnetic order, or give one to a crystal that really has none."], "caution": "Some of these results are doubtful; see the notes after them.", "structure": {"cell": {"a": 6.202, "c": 8.144}, "sites": [["Rb", "1a", 0, 0, 0], ["Rb", "2d", "1/3", "2/3", 0.2465], ["Na", "2d", "1/3", "2/3", 0.8421], ["U", "1b", 0, 0, 0.5], ["F", "3e", 0.5, 0, 0], ["F", "6i", 0.1604, 0.8396, 0.6644]], "relaxed_in": "r²SCAN+U (U = 1 eV on uranium)", "starting_structure": "a calculated one from the Alexandria database"}, "values": {"electron_mass_mₑ": "over 50", "electron_masses_by_direction_mₑ": {"in the ab plane": "over 50", "along c": "over 50"}, "electron_density_of_states_mass_mₑ": 28, "effective_density_of_conduction_states_at_300_K_per_cm3": 3.7e+21, "conduction_bottom_at": "M", "distance_to_the_next_conduction_band_of_its_spin_eV": 0.0, "distance_to_the_conduction_bottom_of_the_other_spin_eV": 0.6, "hole_mass_mₑ": "over 50", "hole_masses_by_direction_mₑ": {"in the ab plane": "over 50", "along c": "over 50"}, "hole_density_of_states_mass_mₑ": 22, "effective_density_of_valence_states_at_300_K_per_cm3": 2.6e+21, "valence_top_at": "Γ", "distance_to_the_next_valence_band_of_its_spin_eV": 0.23, "distance_to_the_valence_top_of_the_other_spin_eV": 1.8}, "ground_state": {"method": "r²SCAN+U", "program": "dft", "energy_above_hull_meV_per_atom": 65, "magnetic_order": "ferromagnetic", "kind_of_order_is_decided_in_this_method": false}, "notes_on_the_results": {"notes": ["Electrons, whose edge lies at M: 240 mₑ in the ab plane and 1600 along c, with a harmonic mean of 340. Their density-of-states mass, that of one band with both spins which would hold as many carriers as all their valleys do, is 27.9 mₑ. At the edge's own wavevector, the next band of its spin lies 0.03 eV higher. Among the states within 0.1 eV of the edge, that vertical distance falls to zero. The other spin's edge lies about 0.60 eV higher.", "Holes, whose edge lies at Γ: 690 mₑ in the ab plane and 19000 along c, with a harmonic mean of 1000. Their density-of-states mass, that of one band with both spins which would hold as many carriers as all their valleys do, is 21.8 mₑ. At the edge's own wavevector, the next band of its spin lies 0.25 eV lower. Among the states within 0.1 eV of the edge, that vertical distance falls to about 0.23 eV. The other spin's edge lies about 1.80 eV lower.", "The interpolation failed our checks on a uniform k-mesh of 240 points, so these masses are from one of 700, with any finer points near the band edges.", "The remaining notes are on the crystal's structure and ground state.", "The magnetic order is undecided, since the lowest states are too close to rank with confidence."], "on_the_method": {"known_error": "We have no test on magnets or on bands as narrow as its electrons' and holes', whose masses depend strongly on the functional and the U, and whose real carriers often hop as small polarons."}}, "run_times": {"this_property": ["r²SCAN+U single point with band energies, 8 runs (15 atoms, 144 k-points, spin-polarised): from 19 s (bands at 40 k-points) to 79 s (bands at 320 k-points) on 16 vCPUs (Intel Xeon), summing to 6.6 min.", "BoltzTraP2, band interpolation and Boltzmann transport, 2 runs (15 atoms, 6 bands): 4 s (80 irreducible k-points) and 6 s (31 irreducible k-points) on 4 vCPUs (Intel Xeon).", "Together these used 1.8 vCPU-hours."]}}